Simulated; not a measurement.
{"formula": "YIrPdSi2", "space_group": "I-4m2", "property": "orbital make-up of the electronic states", "method": {"name": "r²SCAN, with Löwdin's projections of the states", "program": "our DFT code", "known_error": "In our tests on 61 crystals, our DFT code and VASP agreed within 0.05 eV on a centre and 1 point on a share nine times in ten, but another choice of orbitals often changes a share by 10 to 60% of itself, and typically moves a centre by 0.1 eV, or by 0.3 for an early metal's d and 0.7 for a metal's p."}, "notes": ["Our DFT code projects the states on free atoms' orbitals, made orthogonal by Löwdin's method, and our own script averages over energy, so counts and shares are approximate.", "A shell's centre is the mean energy of the middle 80% of its filled states, over all its element's atoms, and its marks are the means around their 10% and 90% points. Its count includes its share of the bonds, so a formally empty shell has one too.", "Energies are from the Fermi level, and states are counted down to −12 eV, or −17 for Y 4d and Si 3p. A shell may have gaps between its marks, so its centre is a mean and needn't be a level. Weight in a distant band can pull a mark far out, and the centre too.", "Densities of states are of both spins, and are converged to about 5%, except beside narrow peaks and in dips. Those at the Fermi level are averaged over about 0.1 eV, so beside a steep edge they take in its tail.", "The rest of the states lies in shells that aren't named, such as most elements' outer s, or in no orbital, as between the atoms. Most metals' empty p shells aren't projected on, so their neighbours' counts and shares take in part of that weight.", "The d shell of Y is wide enough to take in part of the neighbours' states, so its weight in the filled states and at the Fermi level can be too high.", "These states are calculated without spin–orbit coupling, which would split Ir 5d."], "structure": {"cell": {"a": 4.08, "c": 9.979}, "sites": [["Y", "2a", 0, 0, 0], ["Ir", "2c", 0, 0.5, 0.25], ["Pd", "2d", 0, 0.5, 0.75], ["Si", "4e", 0, 0, 0.3814]], "relaxed_in": "r²SCAN", "starting_structure": "a calculated one from the Open Quantum Materials Database"}, "values": {"filled_shells": {"Y 4d": {"electrons_per_atom": 2.1, "centre_eV": -3.03, "lower_mark_eV": -8.3, "upper_mark_eV": -0.4}, "Ir 5d": {"electrons_per_atom": 8.1, "centre_eV": -3.56, "lower_mark_eV": -6.1, "upper_mark_eV": -1.4}, "Pd 4d": {"electrons_per_atom": 9.2, "centre_eV": -4.52, "lower_mark_eV": -6.4, "upper_mark_eV": -2.5}, "Si 3p": {"electrons_per_atom": 2.9, "centre_eV": -4.32, "lower_mark_eV": -7.3, "upper_mark_eV": -1.1}}, "states_at_the_fermi_level_per_eV_per_atom": 0.47, "mean_states_per_eV_per_atom_in_ranges_from_the_fermi_level": {"−1.5 to 0 eV": 0.4, "−0.3 to 0 eV": 0.5, "0 to 0.3 eV": 0.58, "0 to 1.5 eV": 0.42}, "shares_at_the_fermi_level_percent": {"Ir 5d": 29, "Si 3p": 22, "Y 4d": 22, "Pd 4d": 16, "the rest": 10}, "states_at_the_fermi_level_per_eV_per_atom_of_its_element": {"Y 4d": 0.53, "Ir 5d": 0.68, "Pd 4d": 0.39, "Si 3p": 0.27}}, "ground_state": {"method": "r²SCAN", "program": "our DFT code", "energy_above_hull_meV_per_atom": 59, "magnetic_order": "none"}, "notes_on_the_results": {"notes": ["Within 1.5 eV of the Fermi level the density of states, per eV and atom and averaged over about 0.1 eV, is highest (0.61) at +0.15 eV. Within 1.5 eV of the Fermi level it is lowest (0.22) at the upper end of that range."]}, "run_times": {"this_property": ["Our DFT code, r²SCAN single point with density of states (5 atoms, 10×10×10 k-mesh, 17×17×17 k-mesh for the density of states): 38 s on 4 vCPUs (AMD EPYC)."]}}